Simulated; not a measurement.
{"formula": "NiTa2O6", "space_group": "P4_2/mnm", "property": "relaxed structure and ground state", "method": {"name": "r²SCANh", "program": "dft", "in_general": "The crystal is relaxed with density functional theory in a plane-wave PAW code, using r²SCANh, a hybrid of r²SCAN with a tenth of exact exchange, with spin. DFT starts from a learned potential's guess (PET-MAD or PET-OMat) where that lies near the starting structure, and from the starting structure too where the guess goes far. A few collinear magnetic orders are tried wherever a moment survives, and the relaxation keeps the starting symmetry unless such an order lowers it. All this is at 0 K, for perfectly ordered crystals, without zero-point energy, spin–orbit coupling, a Hubbard U or long-range dispersion forces. Here r²SCAN relaxes each crystal first and searches its magnetic orders. r²SCANh then relaxes it again on a coarser k-mesh, and its energy is corrected to the usual mesh by the change that r²SCAN shows between the two. That leaves an error of about 2 meV per atom in an insulator, and up to 20 in a metal. Where both functionals give a crystal no moments and a gap of over 0.15 eV, and r²SCAN shows that the coarser mesh displaces its structure, that is corrected in the same way.", "caveats": ["Elemental Ni's magnetic order and energy are in doubt, since its d orbitals have several states. In our tests in HSE06, a ferromagnet of lower symmetry lay 0.05 eV per atom below the cubic one that was compared."]}, "notes": ["Elemental Ni's magnetic order and energy are in doubt, since its d orbitals have several states. In our tests in HSE06, a ferromagnet of lower symmetry lay 0.05 eV per atom below the cubic one that was compared."], "values": {"volume_Å3_per_atom": 11.23, "density_g_per_cm3": 8.49, "formation_energy_eV_per_atom": -2.781, "band_gap_eV": 4.12, "least_direct_gap_eV": 4.21, "magnetic_order": "antiferromagnetic", "net_spin_moment_μB_per_formula_unit": 0.0, "largest_atomic_spin_moment_μB": 1.71}, "structure": {"cell": {"a": 4.716, "c": 9.086}, "sites": [["Ni", "2a", 0, 0, 0], ["Ta", "4e", 0, 0, 0.3314], ["O", "4f", 0.3098, 0.3098, 0], ["O", "8j", 0.2973, 0.2973, 0.3259]], "relaxed_in": "r²SCANh", "starting_structure": "a measured one from the Crystallography Open Database", "before_relaxation": {"space_group": "P4_2/mnm", "cell": {"a": 4.722, "c": 9.15}, "sites": [["Ni", "2a", 0, 0, 0], ["Ta", "4e", 0, 0, 0.3316], ["O", "4f", 0.307, 0.307, 0], ["O", "8j", 0.297, 0.297, 0.327]]}}, "measured": ["Measured at an unlisted temperature: a = 4.722 Å and c = 9.150 Å (Müller-Buschbaum and Wichmann, Zeitschrift für anorganische und allgemeine Chemie, 1986; COD 2002356). The relaxed volume is 0.9% smaller. In the measured cell, the relaxed fractional coordinates put every atom within 0.02 Å of its measured place."], "notes_on_the_results": {"notes": ["Relaxed NiTa₂O₆: space group P4_2/mnm, 18 atoms in the primitive cell, 11.23 Å³ per atom, 8.49 g/cm³", "Neighbours: Ni has 6 O (2 at 2.07 and 4 at 2.08 Å) [NiO₆ octahedron, angles 81 to 99°]. Ta has 6 O (2 at 1.97, 2 at 1.98 and 2 at 1.99 Å) [TaO₆ octahedron, angles 79 to 97°]. O1 has 2 Ta at 1.99 Å and 1 Ni at 2.07 Å. O2 has 2 Ta at 1.97 and 1.98 Å and 1 Ni at 2.08 Å. The shortest Ni–Ta distance is 3.01 Å and Ta–Ta 3.06 Å.", "Formation energy: −2.781 eV per atom, from ferromagnetic fcc Ni (space group Fm-3m), bcc Ta (space group Im-3m) and O₂ molecules.", "Magnetism: antiferromagnetic, with no net moment. Spins are opposed in half of the Ni–Ni pairs at 4.72 Å and in half at 5.64 Å. The spins form (100) layers 2.4 Å apart, two up and two down. The moments within atomic spheres, whose radii are about 0.4 of each atom's shortest bond and so grow with it, are Ni ±1.71, O2 ±0.03 μB. r²SCAN searched the magnetic orders from six collinear starts, and its best with opposed spins was then relaxed in r²SCANh, as were parallel spins. In r²SCANh it lies 4.1 meV per Ni below them. In r²SCAN itself, the best order with opposed spins lies 6.6 meV per Ni below parallel spins.", "r²SCAN had relaxed the crystal to 11.28 Å³ per atom.", "Band gap (r²SCANh): 4.12 eV, indirect. The least direct gap is 4.21 eV. That is in the zone of the magnetic cell, which is twice as large as the crystal's primitive cell and folds its bands. On this structure r²SCAN's gap is 2.80 eV, and direct."]}, "run_times": {"this_calculation": ["r²SCAN single point, 11 runs: from 8 s (18 atoms, 36 k-points, light settings) to 77 s (36 atoms, 18 k-points, spin-polarised, light settings) on 4 vCPUs (AMD EPYC), summing to 6.9 min.", "r²SCAN single point, 5 runs (spin-polarised): from 9 s (36 atoms, 3×3×3 k-mesh, light settings) to 75 s (36 atoms, 90 k-points) on 16 vCPUs (AMD EPYC), summing to 3.0 min.", "r²SCAN relaxation (18 atoms, 75 k-points, spin-polarised, 6 steps): 22 s on 16 vCPUs (AMD EPYC).", "r²SCANh single point, 4 runs (spin-polarised): from 51 s (18 atoms, 32 k-points) to 6.3 min (36 atoms, 16 k-points) on 16 vCPUs, summing to 14 min.", "PBEsol+U single point, 2 runs (spin-polarised): 13 s (18 atoms, 18 k-points) and 48 s (36 atoms, 12 k-points) on 4 vCPUs (AMD EPYC).", "r²SCANh relaxation, 2 runs (spin-polarised, 5 steps): 2.5 min (18 atoms, 32 k-points) and 13 min (36 atoms, 16 k-points) on 16 vCPUs (AMD EPYC).", "r²SCAN single point with band energies, 3 runs (36 atoms, 90 k-points, spin-polarised): from 73 s (bands at 20 k-points) to 3.6 min (bands at 16 k-points) on 16 vCPUs (AMD EPYC), summing to 6.6 min.", "r²SCANh single point with band energies, 2 runs (36 atoms, 45 k-points, spin-polarised): 6.4 min (bands at 1 k-point) and 8.0 min (bands at 3 k-points) on 32 vCPUs (Intel Xeon).", "Together these used 19 vCPU-hours."]}}